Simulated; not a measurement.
{"formula": "CsGeClF2", "space_group": "P2_1/m", "property": "band gap", "method": {"name": "HSE06, without phonons or spin–orbit coupling, but for the values that name the coupling", "program": "dft"}, "notes": ["Coordinates of k are in the reciprocal axes of the conventional cell."], "structure": {"cell": {"a": 5.467, "b": 6.236, "c": 7.655, "beta": 106.78}, "sites": [["Cs", "2e", 0.1891, 0.25, 0.331], ["Ge", "2e", 0.3873, 0.25, 0.8763], ["Cl", "2e", 0.815, 0.25, 0.8552], ["F", "4f", 0.2933, 0.0385, 0.7033]], "relaxed_in": "r²SCAN+rVV10", "starting_structure": "a calculated one, made by putting other elements into a structure from the Materials Project or the Crystallography Open Database and relaxing it with the learned potential PET-OMat"}, "values": {"band_gap_eV": 4.48, "gap_type": "direct", "valence_top_at": "zone-boundary point k = (0.5, 0, −0.5)", "conduction_bottom_at": "zone-boundary point k = (0.5, 0, −0.5)", "least_direct_gap_eV": 4.48, "band_gap_with_spin_orbit_eV": 4.47}, "ground_state": {"method": "r²SCAN+rVV10", "program": "dft", "energy_above_hull_meV_per_atom": 61, "band_gap_eV": 3.86, "magnetic_order": "none"}, "notes_on_the_results": {"notes": ["The gap with spin–orbit coupling is HSE06's, less the 0.01 eV that the coupling takes from the gap in r²SCAN on this structure."], "on_the_method": {"known_error": "In our tests on ten ionic halides to which it gave 4 to 6 eV, HSE06 was 1.1 to 2.6 eV narrower than the measured band gap."}}, "run_times": {"this_property": ["HSE06 single point with band energies (10 atoms, 24 k-points, bands at 3 k-points): 7 s on 16 vCPUs (AMD EPYC).", "r²SCAN single point, 2 runs (10 atoms): 6 s (40 k-points) and 33 s (144 k-points) on 4 vCPUs.", "r²SCAN single point with band energies (10 atoms, 40 k-points, bands at 99 k-points): 7 s on 16 vCPUs (Intel Xeon).", "r²SCAN single point with band energies, 2 runs (10 atoms, 40 k-points): 7 s (bands at 15 k-points) and 10 s (bands at 26 k-points) on 4 vCPUs (AMD EPYC).", "r²SCAN+SOC single point with band energies (10 atoms, 40 k-points, with a search for the band edges over many further k-points): 16 s on 16 vCPUs (Intel Xeon).", "Together these used 12 vCPU-minutes.", "Of these, the runs added for a study of the band edges with spin–orbit coupling (methods run: r²SCAN, r²SCAN+SOC) used 9.9 vCPU-minutes.", "A calculation may also rest on runs that weren't added for it."]}}